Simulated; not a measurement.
{"formula": "Rb6Mn3Br14", "space_group": "P3", "property": "relaxed structure and formation energy", "method": {"name": "r²SCAN+U+rVV10 (U = 1.7 eV on Mn)", "program": "dft", "known_error": "On oxides and halides with a U in our tests, it missed measured formation enthalpies by 0.03 eV per atom and volumes by 2% on average. Its competing phases and elements may have used any of our builds. Put on one zero, their energies agreed within 0.13 meV per atom in nine of ten, but about one magnetic run in fifty ended in another state."}, "notes": ["A learned potential took the relaxation's first steps, and DFT finished it. No distortion of lower symmetry was looked for, except any that an order of spins or orbitals brings, so the crystal may be unstable against one.", "The hull is built from a list of measured and predicted phases of these elements, in the same method. Most of those were relaxed by a learned potential and then loosely by DFT, which in a few left the potential's cell as it was.", "The energies of the metals with a U, and of O₂, F₂ and Cl₂, each have a shift that is fitted to measured formation enthalpies.", "The states at the Fermi level are averaged over about 0.1 eV.", "A label such as Rb1 counts that element's sites, in the structure's order.", "The formation energy is relative to bcc Rb, Mn's fitted energy and solid Br₂.", "Our list of phases has no other structure of this formula, so none was compared.", "r²SCAN+U+rVV10 can choose the wrong magnetic order, or give one to a crystal that really has none."], "caution": "Some of these results are doubtful; see the notes after them.", "structure": {"cell": {"a": 11.912, "c": 6.764}, "sites": [["Rb", "3d", 0.0439, 0.4749, 0], ["Rb", "3d", 0.2878, 0.1992, 0.4997], ["Mn", "1a", 0, 0, 0.0722], ["Mn", "1b", "1/3", "2/3", 0.5767], ["Mn", "1c", "2/3", "1/3", 0.7412], ["Br", "1a", 0, 0, 0.7045], ["Br", "1b", "1/3", "2/3", 0.208], ["Br", "3d", 0.0686, 0.2237, 0.1975], ["Br", "3d", 0.1886, 0.7482, 0.7003], ["Br", "3d", 0.4691, 0.2593, 0.9535], ["Br", "3d", 0.5393, 0.1363, 0.5309]], "relaxed_in": "r²SCAN+U+rVV10 (U = 1.7 eV on Mn)", "before_relaxation": {"source": "a calculated one from the Alexandria database", "space_group": "P3", "cell": {"a": 12.196, "c": 7.301}, "sites": [["Rb", "3d", 0.0482, 0.465, 0], ["Rb", "3d", 0.2807, 0.2006, 0.5282], ["Mn", "1a", 0, 0, 0.1001], ["Mn", "1b", "1/3", "2/3", 0.5808], ["Mn", "1c", "2/3", "1/3", 0.7466], ["Br", "1a", 0, 0, 0.7578], ["Br", "1b", "1/3", "2/3", 0.2389], ["Br", "3d", 0.0589, 0.2142, 0.226], ["Br", "3d", 0.1881, 0.7361, 0.712], ["Br", "3d", 0.4772, 0.2677, 0.9426], ["Br", "3d", 0.5408, 0.1443, 0.5535]]}}, "values": {"formation_energy_eV_per_atom": -1.508, "energy_above_hull_meV_per_atom": 59, "band_gap_eV": 0.0, "states_at_fermi_level_per_eV_per_atom": 0.27, "unenhanced_sommerfeld_coefficient_mJ_per_K2_per_mol_of_atoms": 0.63, "density_g_per_cm3": 3.59, "volume_Å3_per_atom": 36.14, "magnetic_order": "ferromagnetic", "kind_of_order_is_decided_in_this_method": false, "net_moment_μB_per_formula_unit": 13.0, "dimensions_of_bonding": 3, "is_polar": true, "nearest_neighbours_Å": {"Mn–Br": 2.49, "Rb–Br": 3.34}, "neighbours": {"Rb1": "8 Br at 3.35 to 4.05 Å", "Rb2": "8 Br (7 at 3.34 to 3.61 and 1 at 4.16 Å)", "Mn1 and Mn2": "4 Br at 2.49 to 2.51 Å [MnBr₄ tetrahedron]", "Mn3": "6 Br (3 at 2.50 and 3 at 2.51 Å) [MnBr₆ octahedron]", "Br1, Br2, Br3 and Br4": "1 Mn at 2.49 to 2.51 Å and 3 Rb at 3.34 to 3.47 Å", "Br5": "1 Mn at 2.51 Å and 4 Rb (2 at 3.42, 1 at 3.61 and 1 at 4.16 Å)", "Br6": "1 Mn at 2.50 Å and 4 Rb (2 at 3.44, 1 at 3.68 and 1 at 4.05 Å)"}, "lowest_mixture_of_other_formulas": [{"formula": "RbMnBr3", "space_group": "Pnma", "share_of_atoms": 0.507, "formation_energy_eV_per_atom": -1.585, "structure_is_by_analogy": true}, {"formula": "Rb4MnBr6", "space_group": "R-3c", "share_of_atoms": 0.319, "formation_energy_eV_per_atom": -1.812, "structure_is_by_analogy": true}, {"formula": "RbBr3", "space_group": "Pnma", "share_of_atoms": 0.174, "formation_energy_eV_per_atom": -1.063, "structure_is_by_analogy": true}], "energy_above_that_mixture_meV_per_atom": 59}, "notes_on_the_results": {"notes": ["The magnetic order is undecided, since the lowest states are too close to rank with confidence.", "The Mn ions lie on a symmetry axis and, by a rough count from the net moment, may have their d level partly filled. Uniform strains that split it led to no clearly lower state, but no run started from a Jahn–Teller distortion that alternates from ion to ion. So r²SCAN+U+rVV10 could have missed a gap that needs such a distortion, or an order of the orbitals or charges.", "Occupations of the d shells' natural orbitals, out of 1 for each spin, with U = 1.7 eV on Mn: Mn1, majority 1.00 × 2, 0.99 × 3 and minority 0.08, 0.07 × 2, 0.04 × 2; Mn2, majority 1.00 × 2, 0.99 × 3 and minority 0.08 × 3, 0.04 × 2; Mn3, majority 1.00 × 3, 0.76 × 2 and minority 0.26 × 2, 0.07 × 2, 0.06.", "The electrons with a U may settle in several states, and this is the lowest that a search found in this cell.", "Any gap is under 0.05 eV. Its Fermi level lies about 0.1 eV below a gap of about 2.3 eV, with 2 holes between them for every 23 atoms.", "The crystal comes out as a metal with its U, which suits insulators: a U favours moments, and an order of charges or orbitals that would open a gap can be missed."]}, "run_times": {"relaxation_and_ground_state": ["The learned potential PET-OMat, first guess at the structure, which DFT may not use (23 atoms): 9 s on 4 vCPUs (AMD EPYC).", "r²SCAN+U+rVV10 single point, 28 runs (spin-polarised): from 15 s (23 atoms, 24 k-points, light settings) to 3.0 min (46 atoms, 24 k-points, light settings) on 16 vCPUs, summing to 21 min.", "r²SCAN+U+rVV10 single point, 6 runs (23 atoms, 9 k-points, spin-polarised, light settings): 19 to 72 s each on 4 vCPUs (Intel Xeon), summing to 4.1 min.", "r²SCAN+U+rVV10 relaxation, 6 runs (spin-polarised): from 56 s (23 atoms, 48 k-points, 2 steps) to 9.8 min (46 atoms, 72 k-points, 5 steps) on 16 vCPUs (Intel Xeon), summing to 18 min.", "r²SCAN+U+rVV10 search for the lowest filling of the orbitals (23 atoms, 9 k-points, spin-polarised, light settings): 2.2 min on 4 vCPUs (Intel Xeon).", "r²SCAN+U+rVV10 single point with band energies, 2 runs (23 atoms, 144 k-points, spin-polarised): 2.5 min (bands at 48 k-points) and 4.4 min (bands at 77 k-points) on 16 vCPUs (Intel Xeon).", "Together these used 13 vCPU-hours."]}}